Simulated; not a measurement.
{"formula": "InCrZrS3", "space_group": "Cmcm", "property": "magnetic ground state among collinear orders", "method": {"name": "r²SCAN", "program": "dft", "known_error": "On metals of V to Ni other than oxides and halides in our tests, it told rightly whether a magnet has a net moment or is an antiferromagnet in 82 of 96, made strong magnets' net moments 14% too large on average, and gave moments to 13 of 22 that have no magnetic order. Its competing phases and elements may have used any of our builds. Put on one zero, their energies agreed within 0.13 meV per atom in nine of ten, but about one magnetic run in fifty ended in another state."}, "notes": ["The moments are spins alone, and a site's is that within a sphere whose radius is about 0.4 of its atom's shortest bond.", "Plain r²SCAN's moments in the antiferromagnetic metals that we tested were about right where the measured ones are large, but 1 to 2 μB too high where those are about 2 μB or less. Plain r²SCAN also gives moments, small or large, to many metals that have no magnetic order.", "Without a U, r²SCAN can turn an insulating sulfide or selenide with moments into a metal, as r²SCAN did GaV₄S₈ in our tests, though most such metals had no gap in HSE06 either."], "caution": "Some of these results are doubtful; see the notes after them.", "values": {"magnetic_order": "antiferromagnetic", "kind_of_order_is_decided_in_this_method": true, "net_moment_μB_per_formula_unit": 0.0, "site_moments_μB": {"Cr": [3.28, -3.28]}, "list_of_orders": [{"order": "the ground state's order (spins opposed in all of the Cr–Cr pairs at 3.69 Å and none at 5.76 Å)", "energy_meV_per_magnetic_atom": -110}, {"order": "spins opposed in all of the Cr–Cr pairs at 3.69 Å and half at 5.76 Å", "energy_meV_per_magnetic_atom": -91}, {"order": "spins opposed in all of the Cr–Cr pairs at 3.69 Å and all at 5.76 Å", "energy_meV_per_magnetic_atom": -85}, {"order": "spins opposed in half of the Cr–Cr pairs at 3.69 Å and none at 5.76 Å", "energy_meV_per_magnetic_atom": -69}, {"order": "parallel spins", "energy_meV_per_magnetic_atom": 0}]}, "structure": {"cell": {"a": 3.649, "b": 13.657, "c": 10.168}, "sites": [["In", "4c", 0, 0.2729, 0.25], ["Cr", "4c", 0, 0.5979, 0.25], ["Zr", "4a", 0, 0, 0], ["S", "4c", 0, 0.9723, 0.25], ["S", "8f", 0, 0.3681, 0.519]], "relaxed_in": "r²SCAN", "starting_structure": "a calculated one from the Open Quantum Materials Database"}, "ground_state": {"method": "r²SCAN", "program": "dft", "energy_above_hull_meV_per_atom": 73}, "notes_on_the_results": {"notes": ["By their coarse meshes of k-points, the list's energies can be several meV off.", "Spins are opposed in all of the Cr–Cr pairs at 3.65 Å.", "This is the lowest state found from 11 collinear starts. The list's distances and energies, per Cr, are from rougher runs with fewer k-points, on the structure relaxed from parallel spins. With the two compared states relaxed and with the full k-points, this state lies 124 meV per Cr below parallel spins. The list leaves out further states, from −54 up.", "By our own fit to the orders' energies, the couplings compete. So a non-collinear order, which this search leaves out, may be lower.", "In its magnetic order, a distortion shifts atoms by up to 0.02 Å, which is averaged out in the structure that is given."]}}